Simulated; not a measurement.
{"formula": "Cs4LaNp3O12", "space_group": "I4/mmm", "property": "electric field gradients and quadrupole couplings", "method": {"name": "r²SCAN+U (U = 1 eV on Np)", "program": "dft", "known_error": "In our tests on 74 crystals, none a known magnet or with a U, 83 quadrupole couplings lay typically 10% from the measured ones, but small ones can be far off, and in four salts with nearly degenerate d orbitals Fe's Mössbauer splittings were mostly 1.6 to 3 times too large."}, "notes": ["The gradients are for atoms at rest. Vzz is the tensor's principal value of largest size. A coupling is the size of eQVzz/h, for the isotope's tabulated quadrupole moment Q (Stone, IAEA, INDC(NDS)-0833, 2021). A site's number counts its element's sites in the structure's order.", "Spin–orbit coupling is left out, which can move the gradients at and beside Np. In our tests it moved some heavy elements' by next to nothing, and Bi's in Bi₂Se₃ by over half.", "The remaining notes are on the crystal's structure and ground state.", "The ground state's moments on neptunium are the spins alone, without the orbital moments that spin–orbit coupling brings. The real moments on neptunium, and their order, may be quite different, or they may vanish.", "With spin–orbit coupling a gap in r²SCAN+U is usually too narrow, so it needn't be nearer the real one than the gap without.", "r²SCAN+U can choose the wrong magnetic order, or give one to a crystal that really has none.", "With a U, an order of the f orbitals can distort a crystal far more than it really does."], "caution": "The crystal's structure or ground state is in some doubt; see the notes after the results.", "structure": {"cell": {"a": 8.861, "c": 8.857}, "sites": [["Cs", "8f", 0.25, 0.25, 0.25], ["La", "2a", 0, 0, 0], ["Np", "2b", 0, 0, 0.5], ["Np", "4c", 0, 0.5, 0], ["O", "4d", 0, 0.5, 0.25], ["O", "4e", 0, 0, 0.2811], ["O", "8i", 0.2727, 0, 0], ["O", "8j", 0.2353, 0.5, 0]], "relaxed_in": "r²SCAN+U (U = 1 eV on Np)", "starting_structure": "a calculated one from the Alexandria database"}, "values": {"sites": {"Cs": {"Vzz_1e21_V_per_m2": 8.79, "asymmetry": 0.54, "isotope": "133Cs", "quadrupole_coupling_size_MHz": 0.729, "highest_NQR_line_MHz": 0.151}, "La": {"Vzz_1e21_V_per_m2": 7.53, "asymmetry": 0.0, "Vzz_axis": "along c (towards a neighbouring O)", "isotope": "139La", "quadrupole_coupling_size_MHz": 37.5, "highest_NQR_line_MHz": 8.04}, "Np1": {"Vzz_1e21_V_per_m2": null}, "Np2": {"Vzz_1e21_V_per_m2": null}, "O1": {"Vzz_1e21_V_per_m2": 4.76, "asymmetry": 0.0, "isotope": "17O", "quadrupole_coupling_size_MHz": 2.95, "highest_NQR_line_MHz": 0.884}, "O2": {"Vzz_1e21_V_per_m2": 2.92, "asymmetry": 0.0, "isotope": "17O", "quadrupole_coupling_size_MHz": 1.81, "highest_NQR_line_MHz": 0.542}, "O3": {"Vzz_1e21_V_per_m2": 3.41, "asymmetry": 0.33, "isotope": "17O", "quadrupole_coupling_size_MHz": 2.11, "highest_NQR_line_MHz": 0.621}, "O4": {"Vzz_1e21_V_per_m2": 4.17, "asymmetry": 0.13, "isotope": "17O", "quadrupole_coupling_size_MHz": 2.58, "highest_NQR_line_MHz": 0.772}}}, "ground_state": {"method": "r²SCAN+U", "program": "dft", "energy_above_hull_meV_per_atom": 61, "magnetic_order": "antiferromagnetic", "kind_of_order_is_decided_in_this_method": false}, "notes_on_the_results": {"notes": ["In 10²¹ V/m², Vzz comes out as +7.17 (asymmetry 0.04) at Np1 and −9.47 (asymmetry 0.40) at Np2. That isn't given as a value, since the f shell may be partly filled, and this calculation can't be relied on for which of its orbitals are filled.", "The gradients are those of the magnetic state, whose order, uneven filling of the orbitals or slight distortion can give a site a gradient or an asymmetry that the structure's symmetry forbids. Where it makes a site's atoms differ, the largest is given. Vzz runs from +8.39 to +8.79 at Cs. An NQR line leaves out the hyperfine field of that order, which would split it.", "The remaining notes are on the crystal's structure and ground state.", "The crystal's relaxation began in space group Im-3m with 20 atoms in the primitive cell, and didn't keep that symmetry.", "The electrons with a U may settle in several states, and this is the lowest that a search found in this cell.", "The ground state's band edges weren't searched for again with spin–orbit coupling, so its gap with that may be too wide."]}, "run_times": {"this_property": ["r²SCAN+U single point with electric field gradients (40 atoms, 54 k-points, spin-polarised): 1.7 min on 16 vCPUs (Intel Xeon)."]}}